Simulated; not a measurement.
{"formula": "Zr4MnIr3", "space_group": "I4/mmm", "property": "magnetic ground state among collinear orders", "method": {"name": "r²SCAN", "program": "dft", "known_error": "On metals of V to Ni other than oxides and halides in our tests, it told rightly whether a magnet has a net moment or is an antiferromagnet in 82 of 96, made strong magnets' net moments 14% too large on average, and gave moments to 13 of 22 that have no magnetic order. Its competing phases and elements may have used any of our builds. Put on one zero, their energies agreed within 0.13 meV per atom in nine of ten, but about one magnetic run in fifty ended in another state."}, "notes": ["The moments are spins alone, and a site's is that within a sphere whose radius is about 0.4 of its atom's shortest bond.", "A label such as Ir1 counts that element's sites, in the structure's order.", "The values with spin–orbit coupling rest on a further run, with no atom moved and the spins started along c. All the others leave it out.", "Moments that are too large can reverse the polarisation's sign, as they do in iron.", "In our tests r²SCAN made most magnetic metals' net moments too large, a few by over half. A weak moment can be several times too large, and even a large one may not be real."], "caution": "Some of these results are doubtful; see the notes after them.", "values": {"magnetic_order": "ferromagnetic", "kind_of_order_is_decided_in_this_method": true, "net_moment_μB_per_formula_unit": 3.14, "magnetisation_T": 0.25, "site_moments_μB": {"Zr": -0.15, "Mn": 3.57, "Ir1": 0.37, "Ir2": 0.13}, "spin_polarisation_at_fermi_level_percent": -10, "with_spin_orbit": {"sizes_of_spin_moments_μB": {"Zr": 0.16, "Mn": 3.54, "Ir": {"from": 0.11, "to": 0.34}}, "net_spin_moment_μB_per_formula_unit": 3.02}, "without_it_on_the_same_k_points": {"sizes_of_spin_moments_μB": {"Zr": 0.16, "Mn": 3.55, "Ir": {"from": 0.11, "to": 0.37}}, "net_spin_moment_μB_per_formula_unit": 3.04}, "list_of_orders": [{"order": "parallel spins", "energy_meV_per_magnetic_atom": 0}, {"order": "spins opposed in none of the Mn–Mn pairs at 4.69 Å and half at 7.35 Å", "energy_meV_per_magnetic_atom": 18.7}, {"order": "spins opposed in none of the Mn–Mn pairs at 4.69 Å and all at 7.35 Å", "energy_meV_per_magnetic_atom": 27}, {"order": "spins opposed in all of the Mn–Mn pairs at 4.69 Å and half at 7.35 Å", "energy_meV_per_magnetic_atom": 44}]}, "structure": {"cell": {"a": 4.694, "c": 13.118}, "sites": [["Zr", "8g", 0, 0.5, 0.1256], ["Mn", "2a", 0, 0, 0], ["Ir", "2b", 0, 0, 0.5], ["Ir", "4e", 0, 0, 0.2339]], "relaxed_in": "r²SCAN", "starting_structure": "a calculated one from the Alexandria database"}, "ground_state": {"method": "r²SCAN", "program": "dft", "energy_above_hull_meV_per_atom": 114}, "notes_on_the_results": {"notes": ["By their coarse meshes of k-points, the list's energies can be several meV off.", "The polarisation is averaged over about 0.1 eV, and is negative since it favours the minority spin.", "This is the lowest state found from six collinear starts. The list's distances and energies, per Mn, are from rougher runs with fewer k-points, on the structure relaxed from parallel spins. With the two compared states relaxed and with the full k-points, the best other state (spins opposed in none of the pairs at 4.69 Å and all at 7.35 Å) lies 5.4 meV per Mn higher. The list leaves out further states, from +122 up.", "The best other state, which lay at +27 meV per Mn in the rougher runs, has relaxed into a structure that differs from the ground state's by a strain of up to 1.9% and shifts of up to 0.15 Å. A start with parallel spins that is relaxed from there reaches no clearly lower form."]}}